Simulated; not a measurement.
{"formula": "La3TaO7", "space_group": "Cmmm", "property": "large polarons", "method": {"name": "r²SCAN, by Fröhlich's model and Feynman's solution of it, from the band masses, the Born charges and the vibrations at Γ", "program": "dft", "known_error": "In our tests on six simple semiconductors and halides, the electrons' coupling lay within 20% of the value that follows from measurements in five (listed by Devreese, arXiv:cond-mat/0004497) and was half of it in CuCl (whose measured phonon we took from memory), and holes, edges of d or f bands and compounds of Pb, Bi or Po weren't tested."}, "notes": ["The values leave out spin–orbit coupling.", "The remaining notes are on the crystal's structure and ground state.", "In a wide-gap oxide of Ti, V, Nb, Ta, Mo or W, the gap in r²SCAN is typically 0 to 15% below the measured edge of absorption, by our tests.", "With spin–orbit coupling a gap in r²SCAN is usually too narrow, so it needn't be nearer the real one than the gap without."], "caution": "Some of these results are doubtful; see the notes after them.", "values": {"electron_frohlich_coupling": null, "electron_polaron_binding_meV": null, "electron_polaron_mass_m_e": null, "hole_frohlich_coupling": null, "hole_polaron_binding_meV": null, "hole_polaron_mass_m_e": null, "mean_longitudinal_polar_phonon_meV": null}, "structure": {"cell": {"a": 7.689, "b": 11.12, "c": 3.957}, "sites": [["La", "2a", 0, 0, 0], ["La", "4f", 0.25, 0.25, 0.5], ["Ta", "2b", 0.5, 0, 0], ["O", "2c", 0.5, 0, 0.5], ["O", "4j", 0, 0.1301, 0.5], ["O", "8p", 0.1905, 0.377, 0]], "relaxed_in": "r²SCAN", "starting_structure": "a calculated one from the Alexandria database"}, "ground_state": {"method": "r²SCAN", "program": "dft", "energy_above_hull_meV_per_atom": 25, "magnetic_order": "none"}, "notes_on_the_results": {"notes": ["A vibration at Γ is imaginary, at 58i cm⁻¹, so the crystal would distort. That vibration's kinetic energy is 56% O and 38% La. The model can't be solved with that vibration. ε∞, which doesn't depend on the vibrations, is 4.41.", "The remaining notes are on the crystal's structure and ground state.", "The crystal lies 25 meV per atom above another structure of this formula, one from the Materials Project in space group Cmcm."]}, "run_times": {"this_property": ["r²SCAN DFPT Γ-point phonons, permittivity and Born charges with their ground state (11 atoms, 54 k-points, further k-points of its own for the field's response): 26 s on 16 vCPUs (AMD EPYC).", "r²SCAN single point with band energies, 7 runs (11 atoms, 54 k-points): from 6 s (bands at 6 k-points) to 12 s (bands at 91 k-points) on 4 vCPUs, summing to 61 s.", "Together these used 11 vCPU-minutes."]}}